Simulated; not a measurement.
{"formula": "K2SnCl6", "space_group": "P4/mnc", "property": "Seebeck coefficient against doping and temperature", "of": {"carriers": "electrons"}, "method": {"name": "Boltzmann equation at a constant relaxation time, on r²SCAN's bands with spin–orbit coupling and without rVV10", "program": "The DFT code and BoltzTraP2 26.3.1", "known_error": "In our only tests with gaps over 1 eV in r²SCAN, on three oxides and TiCoSb, whose gaps reach 2.2 eV, it fell short of all 14 measured coefficients, typically by a third. Our checks add no k-points between the lines that a note describes, so a value can occasionally be off by several times what they show, above all where many bands cross near an edge, as in a supercell."}, "notes": ["Each mass is that of one parabolic band with as many electrons and the same conductivity or Seebeck coefficient.", "The values without an axis are for grains of all orientations side by side.", "While one sign of carrier conducts, the coefficient depends on how the relaxation time changes with energy, and not on its length. The second set of values has scattering in proportion to the density of states, which in doped crystals missed measurements by more, nearly always falling short, and sometimes had the wrong sign.", "The highest power factor is sought among the dopings of 10¹⁷ to 10²¹ per cm³ that give the coefficient the carriers' own sign, and leave the Fermi level within 0.5 eV of the gap.", "Doping only moves the Fermi level in the static crystal's bands, which is crude at 10²¹ per cm³. Phonon drag and polarons are left out, and whether the crystal can be so doped or so heated isn't calculated.", "The remaining notes are on the crystal's structure and ground state.", "The gap of a halide in r²SCAN+rVV10 is typically 25 to 35% too narrow, by our tests."], "structure": {"cell": {"a": 6.876, "c": 10.22}, "sites": [["K", "4d", 0, 0.5, 0.25], ["Sn", "2a", 0, 0, 0], ["Cl", "4e", 0, 0, 0.24], ["Cl", "8h", 0.2028, 0.2907, 0]], "relaxed_in": "r²SCAN+rVV10", "starting_structure": "a measured one from the Crystallography Open Database"}, "values": {"net_doping_per_cm3": [1e+18, 1e+19, 1e+20, 1e+21], "seebeck_coefficient_microvolt_per_K": {"300 K": [-429, -236, -83, -21], "600 K": [-522, -326, -147, -41], "900 K": [-578, -381, -194, -58]}, "seebeck_coefficient_with_scattering_by_density_of_states_microvolt_per_K": {"300 K": [-380, -190, -50, 1], "600 K": [-467, -272, -98, 1], "900 K": [-518, -321, -136, -2]}, "seebeck_coefficient_by_axis_microvolt_per_K": {"a": {"300 K": [-429, -236, -83, -21], "600 K": [-521, -325, -146, -40], "900 K": [-577, -379, -192, -56]}, "c": {"300 K": [-429, -237, -84, null], "600 K": [-523, -327, -148, null], "900 K": [-580, -383, -196, null]}}, "conductivity_over_relaxation_time_1e18_per_ohm_m_s": {"300 K": [0.044, 0.44, 4.0, 27], "600 K": [0.041, 0.41, 3.8, 26], "900 K": [0.037, 0.37, 3.5, 24]}, "conductivity_over_relaxation_time_by_axis_1e18_per_ohm_m_s": {"a": {"300 K": [0.043, 0.42, 3.9, 24], "600 K": [0.039, 0.39, 3.6, 24], "900 K": [0.036, 0.35, 3.4, 22]}, "c": {"300 K": [0.048, 0.47, 4.4, 31], "600 K": [0.044, 0.44, 4.2, null], "900 K": [0.041, 0.41, 3.9, null]}}, "fermi_level_above_the_conduction_band_bottom_eV": {"300 K": [-0.06, 0.0, 0.12, 0.46], "600 K": [-0.19, -0.06, 0.1, 0.44], "900 K": [-0.33, -0.15, 0.06, 0.42]}, "conductivity_mass_in_electron_masses": {"300 K": [0.64, 0.64, 0.7, 1.1], "600 K": [0.69, 0.69, 0.74, 1.1], "900 K": [0.75, 0.76, 0.8, 1.2]}, "seebeck_mass_in_electron_masses": {"300 K": [0.61, 0.61, 0.63, null], "600 K": [0.62, 0.62, 0.64, 0.69], "900 K": [0.64, 0.64, 0.65, 0.65]}, "highest_power_factor_over_relaxation_time_1e10_W_per_m_K2_s": {"300 K": 3.1, "600 K": 8.3, "900 K": 14}, "doping_at_that_power_factor_per_cm3": {"300 K": 4e+19, "600 K": 1e+20, "900 K": 2e+20}, "seebeck_coefficient_at_that_power_factor_microvolt_per_K": {"300 K": -138, "600 K": -140, "900 K": -148}, "gap_of_these_bands_eV": 3.17}, "ground_state": {"method": "r²SCAN+rVV10", "program": "dft", "energy_above_hull_meV_per_atom": 0, "magnetic_order": "none"}, "notes_on_the_results": {"notes": ["The bands have a gap of 3.17 eV, against a gap of 3.19 eV without spin–orbit coupling.", "Within 0.3 eV of their bottom, the conduction bands have minima at Γ (one valley).", "The sums count the calculated bands' states within 1.2 eV of the band edges, with BoltzTraP2's limit on the Fermi function's argument (fd._FD_XMAX) set to 60. For the second set, our script finds the mean squared velocity at each energy in bins of 0.005 meV, on up to eight randomly shifted k-meshes.", "BoltzTraP2 interpolated the bands from 167 k-points that symmetry leaves distinct, and misses further points near the edges by about 2 meV. The crystal's lattice planes lie up to 10.2 Å apart, so each k-point near a band edge was put on a line of 12 across the zone, at right angles to those planes. As a check, the sums were repeated with lines of half as many, and with a Fourier series that is smoother from one line to the next, each time with other random shifts. That changes the given tables of Seebeck coefficients and conductivities by 5% or less, with a coefficient's size taken as at least 86 μV/K and at most 500. Any that it changes by over 5%, or doesn't give, is null, as is an axis's coefficient wherever its conductivity is. So is any mass or power factor that rests on one, or itself changes by over 10%, or whose best doping isn't settled."]}, "run_times": {"this_property": ["r²SCAN single point, 2 runs (18 atoms): 13 s (36 k-points) and 15 s (96 k-points) on 4 vCPUs (AMD EPYC).", "r²SCAN single point with band energies (18 atoms, 36 k-points, bands at 33 k-points): 8 s on 16 vCPUs (AMD EPYC).", "r²SCAN single point with band energies (18 atoms, 36 k-points, bands at 3 k-points): 12 s on 4 vCPUs (AMD EPYC).", "r²SCAN+SOC single point with band energies, 3 runs (18 atoms, 36 k-points): from 9 s (bands at 3 k-points) to 43 s (bands at 56 k-points) on 16 vCPUs (AMD EPYC), summing to 81 s.", "r²SCAN+SOC single point with band energies (18 atoms, 36 k-points, bands at 120 k-points): 1.9 min on 16 vCPUs (Intel Xeon).", "BoltzTraP2, band interpolation and Boltzmann transport, 3 runs (18 atoms, 23 bands): from 18 s to 19 s (both of those: 167 irreducible k-points) on 4 vCPUs (AMD EPYC), summing to 55 s.", "BoltzTraP2, band interpolation and search for valleys (18 atoms, 23 bands, 53 irreducible k-points): 2 s on 4 vCPUs (AMD EPYC).", "Together these used 60 vCPU-minutes."]}}